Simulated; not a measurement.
{"formula": "Sr3BiAs", "space_group": "Pmmn", "property": "Bader charges", "method": {"name": "r²SCAN+rVV10, with Bader's analysis of the density", "program": "our DFT code", "known_error": "In our tests on over 100 crystals, our DFT code's and VASP's mean charges of an element differed by 0.01 e in the median, and by about 0.3 e at most, in perchlorates, where our DFT code's match a calculation with all the electrons."}, "notes": ["A Bader charge is not an oxidation state: in a salt it's usually smaller, and in an alloy it also counts how the atoms share the space.", "Our own script averages the atoms' charges, and gives any maximum of the density on a bond between two like atoms of a non-metal or metalloid to those atoms.", "The values leave out spin–orbit coupling.", "The remaining notes are on the crystal's structure and ground state.", "Without spin–orbit coupling, the gap in r²SCAN+rVV10 of a compound of Pb, Bi or Po can be far wider than the real one, as it is in PbTe and Bi₂Te₃.", "With spin–orbit coupling a gap in r²SCAN+rVV10 is usually too narrow, so it needn't be nearer the real one than the gap without."], "caution": "The crystal's structure or ground state is in some doubt; see the notes after the results.", "structure": {"origin_choice": 2, "cell": {"a": 4.816, "b": 7.645, "c": 9.748}, "sites": [["Sr", "2a", 0.25, 0.25, 0.0714], ["Sr", "4e", 0.25, 0.012, 0.6596], ["Bi", "2b", 0.25, 0.75, 0.1524], ["As", "2a", 0.25, 0.25, 0.3938]], "relaxed_in": "r²SCAN+rVV10", "starting_structure": "a guess, made by putting other elements into another crystal's structure, and relaxing or resizing it with learned potentials"}, "values": {"mean_charges_e": {"Sr": 1.37, "Bi": -2.03, "As": -2.07}, "mean_basin_volumes_Å3": {"Sr": 22.7, "Bi": 64.1, "As": 47.1}}, "ground_state": {"method": "r²SCAN+rVV10", "program": "our DFT code", "energy_above_hull_meV_per_atom": 0, "magnetic_order": "none"}, "notes_on_the_results": {"notes": ["The remaining notes are on the crystal's structure and ground state.", "Learned potentials relaxed some other structures of this formula and put them higher, and DFT didn't calculate them, so one may still be lower."]}, "run_times": {"this_property": ["Our DFT code, r²SCAN+rVV10 single point with Bader charges (10 atoms, 108 k-points): 30 s on 4 vCPUs (AMD EPYC)."]}}